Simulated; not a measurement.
{"material": "amorphous SiO₂/largely crystalline HfO₂ with an oxide layer of 50% Dy and 50% Sr", "family": "dipole layers between amorphous silica and largely crystalline hafnia", "design": {"dopant": "Dy", "codopant": "Sr", "share": 50}, "added_cations_1e14_per_cm2": {"Dy": 3.63, "Sr": 3.63}, "method": "Learned potentials made this structure. NEP89 quenched the two films, and PET-MAD relaxed them, and then, with every mass set to 25 u, melted the middle of the stack at 5000 K, held it at 3200 K for 4.5 ps, cooled it to 1400 K in 9 ps and then to 100 K, and relaxed it. r²SCAN in our DFT code at 500 eV (PAW, Γ point, dipole correction) then relaxed it for up to 12 steps, towards 0.12 eV/Å. Atoms tagged 0 stayed where the potentials put them, and those tagged 2 moved as one body. The undoped stacks' and crystalline oxides' values were calculated beforehand in our DFT code, with the same PAW files. A threshold shift is the vacuum step of a blank, which is the same stack with a layer of HfO₂, less this stack's. The learned potential is poor for open 4f shells, so it melted Y in place of Dy, and only the DFT relaxation tells the two apart. There Dy is trivalent, with its 4f electrons held in the core, so their levels are left out of the gap.", "check_against_measurements": "This method missed its check: for six elements, differences between mean shifts were 0.32 V off, where 0.25 was allowed and predicting no change gives 0.44. That supports a large change's direction, and not its size. The other quantities are unchecked. Measured with Dy alone, in other stacks: about −0.25 V from a 1 nm cap, of which an unknown share reached the interface (Van Elshocht et al., Journal of Vacuum Science and Technology B 27, 209, 2009). Measured with Sr alone, in other stacks: the most negative of five caps of unknown dose (Kirsch et al., Applied Physics Letters, 2008), whose shifts were 0.25 to 0.6 V in size (Sivasubramani et al., VLSI Symposium 2007).", "limits": "There is no silicon channel, gate metal or fixed charge, and the layer was put at the interface by hand. The potentials have no explicit long-range electrostatics. PET-MAD's energies favour large dipoles more than r²SCAN's do, so it probably exaggerates differences between layers. The slab's free faces can set its gap. The melt's height is fixed by an assumed volume for each oxide, which the added thickness mostly repeats.", "note": "This is one small glass. Its step scatters from glass to glass by 0.6 to 1.2 V, depending on the layer, so only the mean of many is a prediction. A state's shares are as our DFT code divides it among the atoms, and another division would give other shares.", "caution": "Some of these results are doubtful; see the notes after them.", "zero_of_the_shifts": "The blank only adds HfO₂ to HfO₂, which should shift nothing, yet its vacuum step lies 0.26 ± 0.05 V from that of the stack with no layer, for an unknown cause. So the zero of these shifts is unsure by about that much, and those from the blank were mostly more negative than the measured ones.", "threshold_shift_of_all_cells_V": {"mean": -0.905, "standard_error": 0.085, "cells": 127, "mean_from_the_stack_with_no_layer": -0.65}, "r2SCAN": {"vacuum_step_hafnia_less_silica_eV": 1.139, "slab_gap_eV": 3.122, "highest_filled_state_shares": {"O": 0.96, "Si": 0.0, "Hf": 0.04, "Sr": 0.0, "Dy": 0.0}, "lowest_empty_state_shares": {"O": 0.7, "Si": 0.27, "Hf": 0.0, "Sr": 0.02, "Dy": 0.0}, "threshold_shift_V": -2.663, "largest_force_left_eV_per_angstrom": 0.082, "dopants": {"Dy": {"effective_coordination_number": 4.92, "oxygen_bond_angstrom": 2.27, "share_of_its_oxygens_on_Si": 0.2, "share_of_its_oxygens_on_Hf": 0.8}, "Sr": {"effective_coordination_number": 5.5, "oxygen_bond_angstrom": 2.507, "share_of_its_oxygens_on_Si": 0.74, "share_of_its_oxygens_on_Hf": 0.42}}, "Si_O_Si_bridges": 43, "oxygens_on_one_Si": 10, "O_O_bonds": 0}, "structure_from_the_learned_potentials": {"cell_angstrom": [10.5, 10.5, 29.0], "elements": "O Si Si O O O Si O O O O Si O Si Si O Si Si O O O Si Si O O O O O O O O O Si O O O Si Si O O O Si O O O O Si O Si O Si O O O O Si O O Si Si O O Si Si O O Si O Si O O O Hf O O Hf O O Hf O O O Hf Hf Hf O O Hf O O Hf O O Hf O O O Hf O O O O O O Hf Hf O O O O O O O O O O O Hf Hf O O O O O O Hf Hf O O Hf O O Hf Hf Hf O O O O Hf O Hf Hf Hf O Sr O O O Dy O O O Sr Sr O Dy O Dy Sr Dy O", "tags": "110111100111101011111011101101111001010000000011000001100111110010010000122122112221122122111222111111122111211212221221112122122211222221111221111111111111111111", "positions_angstrom": [[0.004, 2.594, 12.174], [1.747, 8.085, 9.351], [0.545, 3.571, 8.756], [6.53, 4.897, 12.692], [10.092, 4.005, 10.058], [8.202, 3.23, 11.84], [5.707, 0.863, 12.019], [4.433, 6.752, 5.17], [5.133, 9.379, 5.665], [9.097, 9.35, 10.444], [4.87, 5.559, 9.409], [3.862, 9.003, 11.321], [9.181, 7.286, 12.088], [8.955, 9.348, 6.806], [5.886, 7.72, 14.647], [5.259, 4.156, 5.225], [6.864, 4.924, 14.386], [9.446, 7.753, 10.612], [1.721, 2.599, 13.98], [4.367, 10.381, 12.098], [6.122, 0.712, 10.397], [8.358, 6.497, 8.06], [2.063, 1.153, 10.121], [5.523, 2.54, 11.973], [2.015, 1.161, 11.736], [4.256, 7.725, 7.607], [8.527, 6.758, 9.656], [3.871, 7.665, 12.136], [6.817, 6.023, 7.983], [6.772, 0.596, 13.181], [4.92, 9.023, 9.979], [6.376, 8.054, 13.177], [5.016, 0.08, 9.382], [9.848, 2.943, 7.782], [9.446, 10.3, 8.02], [0.191, 0.374, 13.732], [4.066, 5.213, 5.604], [1.006, 1.537, 12.998], [5.896, 3.523, 7.636], [5.955, 1.586, 5.71], [10.474, 4.151, 5.493], [6.244, 3.152, 6.09], [1.408, 8.662, 7.843], [2.59, 8.597, 5.602], [10.284, 9.016, 5.88], [8.441, 7.936, 7.38], [6.644, 3.639, 11.652], [1.636, 2.59, 9.435], [6.064, 0.06, 6.324], [7.864, 3.404, 5.903], [1.165, 8.214, 6.31], [2.559, 4.74, 5.156], [1.379, 4.453, 7.659], [9.1, 1.452, 10.116], [0.825, 0.202, 9.643], [1.242, 4.994, 6.107], [0.971, 6.608, 6.139], [2.557, 6.676, 9.216], [9.469, 2.748, 10.971], [9.733, 0.071, 9.559], [3.541, 0.811, 9.52], [6.743, 4.191, 10.095], [9.262, 3.897, 6.568], [3.867, 6.323, 8.396], [2.458, 9.048, 10.44], [5.434, 0.229, 7.824], [4.122, 8.143, 6.009], [0.41, 7.516, 10.03], [6.134, 4.733, 8.697], [9.126, 5.378, 7.21], [7.634, 10.082, 6.167], [3.843, 5.244, 7.202], [3.899, 10.092, 16.344], [5.594, 7.744, 22.028], [5.592, 10.467, 21.834], [9.752, 6.252, 16.154], [9.093, 7.743, 22.026], [7.345, 5.258, 23.789], [1.442, 3.602, 15.633], [5.61, 2.275, 18.356], [9.096, 10.467, 21.834], [0.343, 2.817, 23.839], [9.093, 3.965, 23.416], [10.266, 3.089, 18.152], [7.54, 8.928, 17.286], [3.842, 5.258, 23.789], [9.091, 2.493, 22.026], [3.5, 2.899, 18.35], [3.842, 8.066, 23.841], [7.343, 2.816, 23.844], [9.004, 0.214, 19.61], [9.001, 1.602, 18.244], [9.373, 9.46, 18.118], [9.095, 9.214, 23.418], [0.344, 8.066, 23.84], [0.344, 0.008, 23.791], [0.292, 6.702, 20.266], [2.345, 0.005, 19.677], [3.169, 0.81, 17.922], [3.76, 6.833, 20.095], [5.887, 10.292, 17.303], [7.214, 6.554, 20.171], [2.768, 6.739, 17.19], [0.342, 5.258, 23.789], [2.094, 3.964, 23.415], [9.096, 6.164, 19.335], [0.43, 0.84, 20.064], [5.745, 7.462, 17.843], [7.343, 0.007, 23.791], [1.635, 3.367, 18.882], [2.065, 9.68, 15.839], [9.095, 5.218, 21.831], [4.527, 0.908, 15.17], [2.094, 10.466, 21.834], [5.594, 5.218, 21.833], [5.594, 2.493, 22.028], [8.396, 6.932, 17.582], [5.594, 3.964, 23.416], [7.343, 6.629, 22.315], [1.662, 8.85, 18.92], [8.255, 10.424, 15.867], [8.664, 4.25, 19.073], [2.094, 2.492, 22.026], [3.85, 1.494, 20.21], [3.843, 2.817, 23.842], [3.843, 1.378, 22.317], [5.618, 0.489, 19.31], [7.344, 8.066, 23.843], [2.092, 5.218, 21.832], [2.094, 9.214, 23.416], [0.766, 1.952, 16.659], [4.275, 9.454, 19.631], [0.342, 6.628, 22.315], [5.594, 9.214, 23.418], [0.342, 1.378, 22.316], [2.093, 7.744, 22.024], [3.843, 0.008, 23.792], [3.236, 3.809, 16.536], [7.172, 8.094, 15.521], [1.925, 6.933, 18.99], [6.633, 3.502, 15.037], [7.342, 1.378, 22.317], [3.843, 6.629, 22.315], [5.506, 7.812, 19.72], [10.052, 4.108, 16.451], [6.115, 6.957, 11.243], [10.23, 8.014, 15.409], [5.703, 6.022, 14.889], [4.511, 8.302, 15.281], [4.588, 5.778, 16.987], [7.276, 1.434, 20.228], [0.264, 6.079, 17.933], [8.35, 5.535, 14.617], [8.531, 9.234, 13.645], [2.163, 7.615, 14.722], [0.918, 5.441, 14.784], [0.031, 10.371, 16.191], [7.072, 9.402, 19.426], [6.572, 1.342, 15.432], [9.993, 5.143, 12.877], [6.497, 3.746, 19.785], [4.695, 4.535, 18.79]]}, "structure_after_r2SCAN": {"cell_angstrom": [10.5, 10.5, 29.0], "elements": "O Si Si O O O Si O O O O Si O Si Si O Si Si O O O Si Si O O O O O O O O O Si O O O Si Si O O O Si O O O O Si O Si O Si O O O O Si O O Si Si O O Si Si O O Si O Si O O O Hf O O Hf O O Hf O O O Hf Hf Hf O O Hf O O Hf O O Hf O O O Hf O O O O O O Hf Hf O O O O O O O O O O O Hf Hf O O O O O O Hf Hf O O Hf O O Hf Hf Hf O O O O Hf O Hf Hf Hf O Sr O O O Dy O O O Sr Sr O Dy O Dy Sr Dy O", "tags": "110111100111101011111011101101111001010000000011000001100111110010010000122122112221122122111222111111122111211212221221112122122211222221111221111111111111111111", "positions_angstrom": [[0.129, 2.677, 12.072], [1.806, 8.126, 9.355], [0.545, 3.571, 8.756], [6.715, 5.034, 12.577], [10.114, 4.061, 10.024], [8.26, 3.224, 11.823], [5.834, 0.971, 12.024], [4.433, 6.752, 5.17], [5.133, 9.379, 5.665], [9.154, 9.381, 10.44], [4.869, 5.55, 9.399], [3.988, 9.085, 11.316], [9.364, 7.31, 12.073], [8.955, 9.348, 6.806], [6.262, 8.033, 14.38], [5.259, 4.156, 5.225], [7.22, 5.178, 14.225], [9.507, 7.778, 10.597], [1.944, 2.955, 13.73], [4.492, 10.466, 12.075], [6.171, 0.84, 10.36], [8.358, 6.497, 8.06], [2.124, 1.183, 10.074], [5.577, 2.645, 11.975], [2.176, 1.266, 11.669], [4.256, 7.725, 7.607], [8.564, 6.79, 9.644], [3.994, 7.75, 12.14], [6.817, 6.023, 7.983], [7.027, 0.762, 13.049], [5.013, 9.095, 9.967], [6.64, 8.348, 12.87], [5.073, 0.153, 9.393], [9.848, 2.943, 7.782], [9.446, 10.3, 8.02], [0.459, 0.613, 13.697], [4.066, 5.213, 5.604], [1.229, 1.762, 12.926], [5.896, 3.523, 7.636], [5.955, 1.586, 5.71], [10.474, 4.151, 5.493], [6.244, 3.152, 6.09], [1.408, 8.662, 7.843], [2.59, 8.597, 5.602], [10.284, 9.016, 5.88], [8.441, 7.936, 7.38], [6.732, 3.702, 11.642], [1.652, 2.594, 9.38], [6.064, 0.06, 6.324], [7.864, 3.404, 5.903], [1.165, 8.214, 6.31], [2.559, 4.74, 5.156], [1.379, 4.453, 7.659], [9.184, 1.49, 10.081], [0.888, 0.199, 9.633], [1.242, 4.994, 6.107], [0.971, 6.608, 6.139], [2.578, 6.69, 9.228], [9.518, 2.79, 10.953], [9.79, 0.093, 9.548], [3.582, 0.844, 9.452], [6.801, 4.198, 10.056], [9.262, 3.897, 6.568], [3.867, 6.323, 8.396], [2.56, 9.069, 10.434], [5.434, 0.229, 7.824], [4.122, 8.143, 6.009], [0.457, 7.561, 9.984], [6.134, 4.733, 8.697], [9.126, 5.378, 7.21], [7.634, 10.082, 6.167], [3.843, 5.244, 7.202], [4.291, 10.444, 16.043], [6.092, 8.281, 21.661], [6.091, 11.004, 21.468], [10.166, 6.557, 15.884], [9.591, 8.28, 21.66], [7.843, 5.794, 23.422], [1.878, 3.92, 15.461], [6.139, 2.661, 17.902], [9.594, 11.004, 21.468], [0.841, 3.353, 23.472], [9.591, 4.501, 23.049], [10.724, 3.306, 17.939], [7.969, 9.208, 16.993], [4.34, 5.795, 23.423], [9.59, 3.03, 21.66], [4.018, 3.328, 18.011], [4.341, 8.603, 23.475], [7.841, 3.353, 23.478], [9.434, 0.56, 19.279], [9.386, 1.847, 17.823], [9.806, 9.688, 17.895], [9.593, 9.75, 23.051], [0.842, 8.602, 23.474], [0.842, 0.545, 23.425], [0.753, 7.239, 19.914], [2.825, 0.5, 19.323], [3.657, 1.244, 17.575], [4.227, 7.317, 19.718], [6.296, 10.62, 16.991], [7.735, 7.077, 19.818], [3.21, 7.151, 16.89], [0.84, 5.795, 23.423], [2.592, 4.5, 23.049], [9.586, 6.539, 19.032], [0.871, 1.384, 19.625], [6.206, 7.894, 17.543], [7.841, 0.543, 23.425], [2.134, 3.768, 18.48], [2.479, 10.022, 15.51], [9.593, 5.754, 21.465], [4.943, 1.237, 14.859], [2.592, 11.003, 21.468], [6.092, 5.755, 21.466], [6.092, 3.03, 21.662], [8.773, 7.191, 17.253], [6.092, 4.501, 23.05], [7.841, 7.166, 21.949], [2.146, 9.371, 18.516], [8.666, 10.68, 15.639], [9.192, 4.592, 18.812], [2.592, 3.029, 21.66], [4.363, 2.016, 19.829], [4.342, 3.354, 23.475], [4.341, 1.914, 21.951], [6.087, 0.931, 18.967], [7.842, 8.602, 23.476], [2.591, 5.754, 21.466], [2.592, 9.75, 23.05], [1.211, 2.235, 16.404], [4.727, 9.934, 19.34], [0.841, 7.165, 21.948], [6.092, 9.751, 23.051], [0.84, 1.914, 21.95], [2.591, 8.281, 21.658], [4.341, 0.544, 23.426], [3.73, 4.225, 16.199], [7.583, 8.396, 15.195], [2.369, 7.442, 18.666], [6.966, 3.806, 14.952], [7.841, 1.915, 21.951], [4.341, 7.166, 21.948], [5.978, 8.281, 19.414], [10.533, 4.433, 16.304], [6.204, 7.004, 11.167], [10.615, 8.317, 15.128], [6.108, 6.344, 14.664], [4.921, 8.626, 15.052], [5.035, 6.204, 16.728], [7.751, 1.909, 19.863], [0.716, 6.575, 17.613], [8.732, 5.719, 14.365], [8.89, 9.499, 13.45], [2.556, 7.892, 14.495], [1.315, 5.724, 14.56], [0.444, 10.636, 16.013], [7.514, 9.854, 19.114], [6.977, 1.652, 15.375], [10.448, 5.233, 12.726], [7.011, 4.12, 19.422], [5.203, 4.928, 18.486]]}, "notes_on_the_results": {"known_limit": "Where our DFT code holds a lanthanide's 4f shell in the core, it uses pslibrary's PAW files with an added f projector. That projector was set by agreement with VASP, so a repeat in VASP isn't wholly independent. "}, "run_times": ["melt and quench of 2 cells with the learned potential PET-MAD, 64 runs (162 atoms): 2,756 to 5,917 s each on 4 vCPUs (AMD EPYC, Intel Xeon).", "r²SCAN relaxation in our DFT code, 128 runs (162 atoms): 117 to 657 s each on 16 vCPUs (AMD EPYC, Intel Xeon).", "HSE06 single point in our DFT code, 3 runs (162 atoms): 577 to 1,061 s each on 16 vCPUs (AMD EPYC, Intel Xeon)."]}